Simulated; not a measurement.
{"formula": "Sc8PSe4S3", "space_group": "R-3m", "property": "Bader charges", "method": {"name": "r²SCAN, with Bader's analysis of the density", "program": "our DFT code", "known_error": "In our tests on over 100 crystals, our DFT code's and VASP's mean charges of an element differed by 0.01 e in the median, and by about 0.3 e at most, in perchlorates, where our DFT code's match a calculation with all the electrons."}, "notes": ["A Bader charge is not an oxidation state: in a salt it's usually smaller, and in an alloy it also counts how the atoms share the space.", "Our own script averages the atoms' charges, and gives any maximum of the density on a bond between two like atoms of a non-metal or metalloid to those atoms.", "Electrons between the atoms, as in an electride, count as an atom's unless the density has a maximum there."], "values": {"mean_charges_e": {"Sc": 1.62, "P": -2.08, "Se": -1.44, "S": -1.7}, "mean_basin_volumes_Å3": {"Sc": 11.1, "P": 26.9, "Se": 29.0, "S": 25.1}}, "structure": {"cell": {"a": 7.534, "c": 18.726}, "sites": [["Sc", "6c", 0, 0, 0.2594], ["Sc", "18h", 0.1644, 0.8356, 0.074], ["P", "3a", 0, 0, 0], ["Se", "3b", 0, 0, 0.5], ["Se", "9d", 0.5, 0, 0.5], ["S", "9e", 0.5, 0, 0]], "relaxed_in": "r²SCAN", "starting_structure": "a calculated one from the Alexandria database"}, "ground_state": {"method": "r²SCAN", "program": "our DFT code", "energy_above_hull_meV_per_atom": 27, "magnetic_order": "none"}, "run_times": {"this_property": ["Our DFT code, r²SCAN single point with Bader charges (16 atoms, 9×9×9 k-mesh): 20 s on 16 vCPUs (AMD EPYC)."]}}